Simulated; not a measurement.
{"formula": "La4RhCu", "space_group": "P2_1/m", "property": "relaxed structure and formation energy", "method": {"name": "r²SCAN", "program": "dft", "known_error": "On alloys and other crystals with few anions or none in our tests, it missed measured formation enthalpies by 0.05 eV per atom and volumes by 1.5% on average. Its competing phases and elements may have used any of our builds. Put on one zero, their energies agreed within 0.13 meV per atom in nine of ten, but about one magnetic run in fifty ended in another state."}, "notes": ["The hull is built from a list of measured and predicted phases of these elements, in the same method. Most of those were relaxed by a learned potential and then loosely by DFT, which in a few left the potential's cell as it was.", "In our tests the cohesive energies of 22 transition metals missed by 0.4 eV per atom on average, and a compound carries its elements' errors in proportion.", "The states at the Fermi level are averaged over about 0.1 eV.", "A label such as La1 counts that element's sites, in the structure's order.", "The formation energy is relative to double hcp La, fcc Rh and fcc Cu.", "Our list of phases has no other structure of this formula, so none was compared."], "caution": "Some of these results are doubtful; see the notes after them.", "structure": {"cell": {"a": 6.54, "b": 7.259, "c": 7.934, "beta": 108.03}, "sites": [["La", "2e", 0.058, 0.25, 0.3811], ["La", "2e", 0.0563, 0.25, 0.8963], ["La", "4f", 0.4909, 0.0021, 0.7553], ["Rh", "2e", 0.727, 0.25, 0.0551], ["Cu", "2e", 0.7073, 0.25, 0.5542]], "relaxed_in": "r²SCAN", "before_relaxation": {"source": "a calculated one from the Alexandria database", "space_group": "P2_1/m", "cell": {"a": 6.486, "b": 7.219, "c": 8.018, "beta": 108.51}, "sites": [["La", "2e", 0.062, 0.25, 0.3818], ["La", "2e", 0.0637, 0.25, 0.8983], ["La", "4f", 0.4924, 0.0024, 0.7553], ["Rh", "2e", 0.7261, 0.25, 0.0556], ["Cu", "2e", 0.7114, 0.25, 0.5545]]}}, "values": {"formation_energy_eV_per_atom": -0.331, "energy_above_hull_meV_per_atom": 43, "cohesive_energy_eV_per_atom": 4.51, "band_gap_eV": 0.0, "states_at_fermi_level_per_eV_per_atom": 0.94, "unenhanced_sommerfeld_coefficient_mJ_per_K2_per_mol_of_atoms": 2.21, "density_g_per_cm3": 6.7, "volume_Å3_per_atom": 29.84, "magnetic_order": "antiferromagnetic", "kind_of_order_is_decided_in_this_method": true, "net_moment_μB_per_formula_unit": 0.0, "dimensions_of_bonding": 3, "is_polar": false, "nearest_neighbours_Å": {"La–Rh": 2.81, "La–Cu": 2.96}, "neighbours": {"La1": "1 Rh at 2.81 Å, 1 Cu at 3.02 Å (Rh–La–Cu 87°) and 7 La at 3.84 to 3.90 Å", "La2": "1 Rh at 2.81 Å, 1 Cu at 2.96 Å (Rh–La–Cu 86°) and 7 La at 3.81 to 3.95 Å [2 more Rh at 3.87 Å]", "La3": "2 Rh at 2.99 and 3.00 Å, 2 Cu at 3.01 and 3.03 Å and 9 La at 3.60 to 3.95 Å", "Rh": "6 La (2 at 2.81, 2 at 2.99 and 2 at 3.00 Å) [trigonal prism]", "Cu": "6 La at 2.96 to 3.03 Å [trigonal prism]"}, "shortest_distances_of_other_pairs_Å": {"Rh–Cu": 3.94}, "lowest_mixture_of_other_formulas": [{"formula": "La7Rh3", "space_group": "P6_3mc", "share_of_atoms": 0.556, "formation_energy_eV_per_atom": -0.572, "structure_is_from": "the Materials Project"}, {"formula": "La2Cu", "space_group": "Pnma", "share_of_atoms": 0.333, "formation_energy_eV_per_atom": -0.115, "structure_is_by_analogy": true}, {"formula": "LaCu", "space_group": "Pnma", "share_of_atoms": 0.111, "formation_energy_eV_per_atom": -0.162, "structure_is_from": "the Materials Project"}], "energy_above_that_mixture_meV_per_atom": 43}, "notes_on_the_results": {"notes": ["DFT reaches this structure both by itself and after a learned potential has taken the relaxation's first steps. No distortion of lower symmetry was looked for, except any that an order of spins or orbitals brings, so the crystal may be unstable against one.", "Only some starts reach its moments, and DFT often gives such a metal moments that the real one lacks, so this one's may not be real."]}, "run_times": {"relaxation_and_ground_state": ["The learned potential PET-MAD, first guess at the structure, which DFT may not use (12 atoms): 12 s on 4 vCPUs (AMD EPYC).", "r²SCAN single point, 3 runs (12 atoms): from 21 s (96 k-points, light settings) to 1.8 min (24 k-points, spin-polarised) on 4 vCPUs (AMD EPYC), summing to 3.0 min.", "r²SCAN single point, 20 runs (12 atoms): from 16 s (96 k-points, spin-polarised, light settings) to 2.7 min (280 k-points, spin-polarised) on 16 vCPUs (AMD EPYC), summing to 15 min.", "r²SCAN relaxation, 3 runs (12 atoms): from 12 s (48 k-points, 4 steps) to 3.8 min (280 k-points, spin-polarised, 5 steps) on 16 vCPUs (AMD EPYC), summing to 4.4 min.", "r²SCAN single point with band energies (12 atoms, 280 k-points, bands at 176 k-points, spin-polarised): 3.9 min on 16 vCPUs (AMD EPYC).", "Together these used 6.6 vCPU-hours."]}}